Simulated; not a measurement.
{"material": "amorphous Sn₄₈Ge₂₀In₁₆Zn₁₆ oxide", "nominal_atomic_percent": {"Ge": 7.25, "In": 5.8, "O": 63.77, "Sn": 17.39, "Zn": 5.8}, "how_its_cells_were_made": "The learned potential PET-MAD-S 1.6 cooled 6 melts of about 101 atoms (starting temperature 3200 to 3800 K) at 71 to 84 K/ps, with its pressure corrected to DFT's, to 45% of their starting temperature, and then to 300 K in a few ps. VASP, in r²SCAN+rVV10 without spin, then relaxed each glass's atoms and volume at 0 K. Springs kept the hot anions from pairing. So fast a quench leaves more disorder than a real glass has, and the composition may really crystallise or unmix.", "cell": "Number 3 of 6. One cell's values scatter about the glass's.", "atoms_in_the_cell": {"Ge": 8, "In": 6, "O": 64, "Sn": 17, "Zn": 5}, "structure": {"method": "A learned potential's quench, last relaxed in r²SCAN+rVV10 by our DFT code.", "cubic_cell_side_angstrom": 10.759, "positions_angstrom": {"Ge": [[5.23, 4.23, 5.34], [9.63, 5.77, 5.0], [9.97, 1.19, 10.11], [2.83, 9.9, 9.94], [7.89, 9.4, 4.37], [0.46, 9.72, 5.31], [4.37, 3.05, 8.36], [3.45, 6.11, 8.84]], "In": [[6.04, 1.06, 2.76], [7.1, 4.57, 2.92], [3.99, 6.77, 3.72], [9.86, 5.9, 10.17], [1.96, 4.89, 6.4], [8.47, 10.73, 7.16]], "O": [[4.63, 9.77, 10.25], [6.87, 1.2, 6.76], [2.32, 1.8, 4.3], [3.43, 8.7, 3.31], [10.15, 1.67, 3.37], [7.53, 9.9, 8.86], [5.0, 9.68, 7.46], [4.96, 0.47, 4.44], [0.81, 3.85, 3.83], [2.66, 5.84, 10.38], [5.99, 9.75, 1.85], [9.46, 9.69, 5.4], [8.0, 6.35, 2.13], [5.99, 4.43, 1.1], [1.21, 8.37, 6.13], [5.88, 5.33, 6.59], [8.0, 4.91, 10.01], [3.13, 10.35, 5.92], [3.62, 0.24, 2.02], [10.11, 7.77, 0.47], [9.42, 2.02, 6.34], [8.33, 4.27, 7.27], [8.85, 8.84, 2.78], [4.49, 2.69, 2.59], [10.53, 2.39, 0.6], [6.1, 3.31, 8.84], [2.49, 0.79, 10.37], [10.41, 5.21, 1.4], [8.33, 6.78, 5.47], [3.75, 1.4, 8.05], [6.58, 8.16, 3.89], [9.66, 7.48, 8.73], [9.4, 10.66, 0.52], [0.26, 4.56, 9.12], [5.71, 5.64, 4.14], [0.47, 1.95, 8.97], [7.14, 9.27, 5.99], [7.28, 8.1, 10.62], [7.78, 0.26, 3.65], [1.02, 3.1, 6.69], [10.7, 5.55, 6.38], [10.72, 6.8, 4.01], [3.23, 5.36, 2.38], [4.35, 7.47, 5.72], [2.17, 3.0, 1.35], [5.91, 1.6, 0.63], [6.81, 7.25, 7.9], [9.98, 10.52, 8.82], [4.78, 2.88, 6.46], [3.44, 4.53, 7.89], [2.11, 9.7, 8.37], [9.04, 4.43, 4.0], [3.44, 4.63, 4.91], [4.07, 7.77, 8.65], [8.61, 2.19, 9.45], [2.41, 8.77, 0.45], [0.69, 0.44, 6.24], [6.48, 3.23, 4.5], [1.05, 10.07, 3.72], [5.01, 7.18, 1.53], [3.77, 3.29, 10.1], [8.12, 3.06, 1.77], [5.16, 5.74, 9.55], [2.18, 6.65, 7.59]], "Sn": [[5.93, 8.74, 9.01], [6.85, 5.25, 8.39], [6.93, 8.0, 1.85], [3.03, 10.67, 3.94], [4.31, 5.33, 0.65], [0.41, 2.08, 5.05], [7.14, 3.09, 10.7], [3.79, 1.86, 0.76], [4.12, 9.08, 1.45], [3.2, 8.62, 6.97], [4.97, 0.68, 6.45], [9.9, 7.04, 2.28], [10.1, 3.41, 2.32], [2.74, 3.52, 3.2], [9.05, 9.04, 9.93], [10.01, 3.29, 7.9], [6.42, 7.29, 5.84]], "Zn": [[0.23, 7.28, 7.43], [9.43, 0.12, 2.45], [1.76, 0.9, 7.87], [7.65, 2.8, 5.99], [1.3, 3.39, 10.39]]}}, "density": {"method": "The volume that VASP's r²SCAN+rVV10 gave after the learned potential's quench.", "known_error": "It was 4% from the measured density (root mean square) in 45 oxide glasses and dense films.", "g_per_cm3": 6.19}, "thermal_conductivity": {"method": "Calculated by the harmonic theory of Allen and Feldman, in r²SCAN+rVV10 without spin, by our plane-wave PAW DFT code. That relaxed the cell's atoms again at its volume, to 0.003 eV/Å, and found its force constants by perturbation theory, at 500 eV and Γ. They were interpolated to 4×4×4 wavevectors, with the long-ranged forces of the Born charges. A mode's diffusivity sums its couplings to the others by the heat flux, and we gave that sum's delta function a Gaussian's standard deviation of 1.1 meV, which is four spacings of the lower half of the modes. The modes have Bose–Einstein statistics, and the structure is frozen at every temperature. Anharmonicity, the long free paths of sound waves, any electrons' heat and a film's interfaces are left out.", "known_error": "It usually reads low, and it failed its check on films. For about 55 bulk oxide glasses at room temperature, it gave a median 0.8 of the measured value, and 0.65 to 1.1 for eight in ten. About a quarter of those were measured as diffusivities, which we multiplied by our own heat capacities. For 19 oxide and nitride films the median was 0.8 too, but that range was 0.5 to 1.6, and it predicted the changes between one laboratory's films no better than assuming none. In–Zn and In–Ga–Zn oxides read 0.45 to 0.75, and no oxide of Hf or Zr could be checked. Other temperatures are nearly unchecked, and the cold values can be much lower still, as Si₃N₄'s was at 100 K.", "at_300_k_w_per_m_k": 0.739, "along_x_y_and_z_at_300_k_w_per_m_k": [0.688, 0.71, 0.819], "by_temperature_w_per_m_k": {"100 K": 0.389, "150 K": 0.525, "200 K": 0.622, "250 K": 0.69, "300 K": 0.739, "400 K": 0.799, "500 K": 0.832, "600 K": 0.851}}, "dielectric_response": {"method": "Perturbation theory in r²SCAN+rVV10 by our DFT code, on a shifted 2×2×2 mesh, with the ions' part from the harmonic modes at Γ. One soft mode can dominate that part in a cell.", "known_error": "These weren't themselves checked against measurements. In 356 oxide cells both constants were a median 2% above those of a method in VASP, whose static constant erred by about 25% against measured oxides. That one was 1.6 to 1.8 times too high for five of nine films with much La or Zr, and only 0.4 to 0.6 of the four highest measured constants, those of Nb₂O₅, SrTa₂O₆, LaLuO₃ and a bismuth borate.", "electronic_dielectric_constant": 4.03, "static_dielectric_constant": 12.8, "mean_born_charges_e": {"Ge": 3.53, "In": 3.35, "O": -2.01, "Sn": 4.06, "Zn": 2.33}}, "run_times": ["r²SCAN+rVV10 relaxation, perturbation theory with a field and Allen–Feldman sums in our DFT code (100 atoms): 620 s on 16 vCPUs (AMD EPYC)."]}